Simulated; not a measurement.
{"formula": "BaLa2ScO5", "space_group": "Immm", "property": "magnetic moments under pressure", "method": {"name": "r²SCAN, from cells of slightly less and more volume with the shape and atoms relaxed, at 0 K", "program": "dft", "known_error": "In our tests of r²SCAN on three strongly magnetic metals, the net moment's fall with pressure was within 12% of the measured one in two of them, but three times too small in YFe₂, and in 29 crystals whose d ln m/d ln V was 1 or more, another meta-GGA found no magnetic order in half, and typically differed by a factor of two in the rest."}, "notes": ["The remaining notes are on the crystal's structure and ground state.", "Without a U, r²SCAN can turn an insulating oxide or halide with moments into a metal.", "r²SCAN can give a metal moments that are too large, or that the real one lacks, and can choose the wrong order."], "caution": "Some of these results are doubtful; see the notes after them.", "values": {"log_moment_slope_with_log_volume": null, "hydrostatic_bulk_modulus_GPa": 120}, "structure": {"cell": {"a": 4.046, "b": 6.094, "c": 11.81}, "sites": [["Ba", "2a", 0, 0, 0], ["La", "4j", 0.5, 0, 0.2842], ["Sc", "2c", 0.5, 0.5, 0], ["O", "2d", 0.5, 0, 0.5], ["O", "8l", 0, 0.2325, 0.3634]], "relaxed_in": "r²SCAN", "starting_structure": "a calculated one from the Alexandria database"}, "ground_state": {"method": "r²SCAN", "program": "dft", "energy_above_hull_meV_per_atom": 58, "magnetic_order": "ferromagnetic", "kind_of_order_is_decided_in_this_method": false}, "notes_on_the_results": {"notes": ["With 2% less and more volume (steps of 0.02 in ln V), and the shape and atoms relaxed, in the same magnetic order, the pressure changes by +2.45 and −2.33 GPa, which is a bulk modulus of 120 GPa. Each 1% of volume changes a by 0.37%, b by 0.47% and c by 0.16%.", "The integral of the spin density's size, which is 0.09 μB per atom, changes by −11.01% when squeezed and by +4.95% when stretched. Those make no single slope, as where the spin state changes. The squeezed side alone gives a d ln m/d ln V of 5.50 and the stretched side 2.48, and neither counts as a result.", "The remaining notes are on the crystal's structure and ground state.", "The magnetic order is undecided, since no order with opposed spins was tried."]}, "run_times": {"this_property": ["r²SCAN relaxation in a fixed cell, 8 runs (9 atoms, 648 k-points, spin-polarised): from 16 s to 45 s (both of those: 3 steps) on 16 vCPUs, summing to 4.9 min."]}}